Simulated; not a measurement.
{"formula": "Sc2Au8Ga", "space_group": "Immm", "property": "orbital make-up of the electronic states", "method": {"name": "r²SCAN, with Löwdin's projections of the states", "program": "our DFT code", "known_error": "In our tests on 61 crystals, our DFT code and VASP agreed within 0.05 eV on a centre and 1 point on a share nine times in ten, but another choice of orbitals often changes a share by 10 to 60% of itself, and typically moves a centre by 0.1 eV, or by 0.3 for an early metal's d and 0.7 for a metal's p."}, "notes": ["Our DFT code projects the states on free atoms' orbitals, made orthogonal by Löwdin's method, and our own script averages over energy, so counts and shares are approximate.", "A shell's centre is the mean energy of the middle 80% of its filled states, over all its element's atoms, and its marks are the means around their 10% and 90% points. Its count includes its share of the bonds, so a formally empty shell has one too.", "Energies are from the Fermi level, and states are counted down to −12 eV, or −17 for Sc 3d, Ga 4s and Ga 4p. A shell may have gaps between its marks, so its centre is a mean and needn't be a level. Weight in a distant band can pull a mark far out, and the centre too.", "Densities of states are of both spins, and are converged to about 5%, except beside narrow peaks and in dips. Those at the Fermi level are averaged over about 0.1 eV, so beside a steep edge they take in its tail.", "The rest of the states lies in shells that aren't named, such as most elements' outer s, or in no orbital, as between the atoms. Most metals' empty p shells aren't projected on, so their neighbours' counts and shares take in part of that weight.", "The d shell of Sc is wide enough to take in part of the neighbours' states, so its weight in the filled states and at the Fermi level can be too high.", "These states are calculated without spin–orbit coupling, which would split Au 5d."], "values": {"filled_shells": {"Sc 3d": {"electrons_per_atom": 1.9, "centre_eV": -2.9, "lower_mark_eV": -6.4, "upper_mark_eV": -0.3}, "Au 5d": {"electrons_per_atom": 9.7, "centre_eV": -4.87, "lower_mark_eV": -6.4, "upper_mark_eV": -3.2}, "Ga 4s": {"electrons_per_atom": 1.4, "centre_eV": -7.32, "lower_mark_eV": -9.7, "upper_mark_eV": -1.6}, "Ga 4p": {"electrons_per_atom": 2.6, "centre_eV": -4.25, "lower_mark_eV": -7.5, "upper_mark_eV": -0.8}}, "states_at_the_fermi_level_per_eV_per_atom": 0.27, "mean_states_per_eV_per_atom_in_ranges_from_the_fermi_level": {"−1.5 to 0 eV": 0.32, "−0.3 to 0 eV": 0.33, "0 to 0.3 eV": 0.29, "0 to 1.5 eV": 0.46}, "shares_at_the_fermi_level_percent": {"Sc 3d": 36, "Au 5d": 14, "Ga 4p": 8, "Ga 4s": 3, "the rest": 39}, "states_at_the_fermi_level_per_eV_per_atom_of_its_element": {"Sc 3d": 0.54, "Au 5d": 0.053, "Ga 4s": 0.083, "Ga 4p": 0.24}}, "structure": {"cell": {"a": 4.743, "b": 6.501, "c": 12.938}, "sites": [["Sc", "4i", 0, 0, 0.1988], ["Au", "4g", 0, 0.2204, 0], ["Au", "4j", 0.5, 0, 0.3247], ["Au", "8l", 0, 0.2826, 0.3679], ["Ga", "2c", 0.5, 0.5, 0]], "relaxed_in": "r²SCAN", "starting_structure": "a calculated one from the Alexandria database"}, "ground_state": {"method": "r²SCAN", "program": "our DFT code", "energy_above_hull_meV_per_atom": 63, "magnetic_order": "none"}, "notes_on_the_results": {"notes": ["Within 1.5 eV of the Fermi level the density of states, per eV and atom and averaged over about 0.1 eV, is highest (0.73) at +1.35 eV. Within 1.5 eV of the Fermi level it is lowest (0.27) at +0.05 eV."]}, "run_times": {"this_property": ["Our DFT code, r²SCAN single point with density of states (11 atoms, 8×8×8 k-mesh, 15×15×15 k-mesh for the density of states): 34 s on 16 vCPUs (AMD EPYC)."]}}